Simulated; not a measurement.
{"formula": "Y2Si2O7", "space_group": "P2_1/c", "property": "Seebeck coefficient against doping and temperature", "of": {"carriers": "holes"}, "method": {"name": "Boltzmann equation at a constant relaxation time, on r²SCAN's bands with spin–orbit coupling", "program": "The DFT code and BoltzTraP2 26.3.1", "known_error": "In our only tests with gaps over 1 eV in r²SCAN, on three oxides and TiCoSb, whose gaps reach 2.2 eV, it fell short of all 14 measured coefficients, typically by a third. Our checks add no k-points between the lines that a note describes, so a value can occasionally be off by several times what they show, above all where many bands cross near an edge, as in a supercell."}, "notes": ["Each mass is that of one parabolic band with as many holes and the same conductivity or Seebeck coefficient.", "The values without an axis are for grains of all orientations side by side. In so low a symmetry the axes are the conductivity's principal ones, which are found anew at each doping and temperature.", "While one sign of carrier conducts, the coefficient depends on how the relaxation time changes with energy, and not on its length. The second set of values has scattering in proportion to the density of states, which in doped crystals missed measurements by more, nearly always falling short, and sometimes had the wrong sign.", "Doping only moves the Fermi level in the static crystal's bands, which is crude at 10²¹ per cm³. Phonon drag and polarons are left out, and whether the crystal can be so doped or so heated isn't calculated.", "The remaining notes are on the crystal's structure and ground state.", "The gap in r²SCAN is typically 20 to 30% too narrow, by our tests."], "caution": "Some of these results are doubtful; see the notes after them.", "structure": {"cell": {"a": 4.701, "b": 10.852, "c": 5.595, "beta": 96.09}, "sites": [["Y", "4e", 0.388, 0.1507, 0.5927], ["Si", "4e", 0.1405, 0.6118, 0.3566], ["O", "2a", 0, 0, 0], ["O", "4e", 0.1178, 0.2019, 0.2512], ["O", "4e", 0.2946, 0.5513, 0.135], ["O", "4e", 0.3771, 0.6823, 0.5399]], "relaxed_in": "r²SCAN", "starting_structure": "a calculated one from the Materials Project"}, "values": {"net_doping_per_cm3": [1e+18, 1e+19, 1e+20, 1e+21], "seebeck_coefficient_microvolt_per_K": {"300 K": [662, 465, 276, 125], "600 K": [780, 582, 385, 199], "900 K": [833, 635, 437, 243]}, "seebeck_coefficient_with_scattering_by_density_of_states_microvolt_per_K": {"300 K": [564, 366, 176, 30], "600 K": [684, 486, 289, 109], "900 K": [754, 555, 358, 168]}, "seebeck_coefficient_by_axis_microvolt_per_K": {"best conducting": {"300 K": [676, 478, 289, 133], "600 K": [787, 589, 392, 202], "900 K": [832, 633, 435, 239]}, "second": {"300 K": [666, 468, 277, 117], "600 K": [770, 572, 375, 188], "900 K": [826, 628, 430, 237]}, "third": {"300 K": [633, 436, 248, null], "600 K": [null, null, null, null], "900 K": [null, null, null, null]}}, "conductivity_over_relaxation_time_1e18_per_ohm_m_s": {"300 K": [0.0091, 0.091, 0.88, 6.9], "600 K": [0.0054, 0.054, 0.53, 4.7], "900 K": [0.0037, 0.037, 0.37, 3.4]}, "conductivity_over_relaxation_time_by_axis_1e18_per_ohm_m_s": {"best conducting": {"300 K": [0.012, 0.12, 1.2, 10], "600 K": [0.0079, 0.079, 0.78, 7.0], "900 K": [0.0055, 0.055, 0.54, 5.0]}, "second": {"300 K": [0.0088, 0.088, 0.85, 6.6], "600 K": [0.005, 0.05, 0.49, 4.2], "900 K": [0.0033, 0.033, 0.33, 3.0]}, "third": {"300 K": [0.0064, 0.064, 0.59, null], "600 K": [null, null, null, null], "900 K": [null, null, null, null]}}, "fermi_level_below_the_valence_band_top_eV": {"300 K": [-0.13, -0.07, 0.0, 0.08], "600 K": [-0.34, -0.22, -0.1, 0.03], "900 K": [-0.58, -0.4, -0.22, -0.04]}, "conductivity_mass_in_electron_masses": {"300 K": [3.1, 3.1, 3.2, 4.1], "600 K": [5.2, 5.2, 5.3, 6.1], "900 K": [7.6, 7.6, 7.7, 8.3]}, "seebeck_mass_in_electron_masses": {"300 K": [3.7, 3.7, 3.9, 4.8], "600 K": [4.6, 4.6, 4.6, 4.8], "900 K": [4.6, 4.6, 4.6, 4.6]}, "highest_power_factor_over_relaxation_time_1e10_W_per_m_K2_s": {"300 K": 11, "600 K": 18, "900 K": 20}, "doping_at_that_power_factor_per_cm3": {"300 K": 8e+20, "600 K": 1e+21, "900 K": 1e+21}, "seebeck_coefficient_at_that_power_factor_microvolt_per_K": {"300 K": 140, "600 K": 199, "900 K": 243}, "gap_of_these_bands_eV": 5.62}, "ground_state": {"method": "r²SCAN", "program": "dft", "energy_above_hull_meV_per_atom": 0, "magnetic_order": "none"}, "notes_on_the_results": {"notes": ["The bands have a gap of 5.62 eV, against a gap of 5.62 eV without spin–orbit coupling.", "Within 0.3 eV of their top, the valence bands have maxima at the zone-boundary point k = (0.5, 0, 0) (one valley), at Γ (one valley, 0.06 eV lower), at the zone-boundary point k = (0.5, 0.5, 0) (one valley, 0.10 eV lower), at the zone-boundary point k = (0, 0.5, 0) (one valley, 0.11 eV lower) and further off at other points. Here k is in the reciprocal axes of the conventional cell. Valleys with a barrier of under 15 meV between them count as one. Where two bands cross, the interpolation can make the crossing look like a valley.", "The sums count the calculated bands' states within 1.2 eV of the band edges, with BoltzTraP2's limit on the Fermi function's argument (fd._FD_XMAX) set to 60. For the second set, our script finds the mean squared velocity at each energy in bins of 0.005 meV, on up to eight randomly shifted k-meshes.", "BoltzTraP2 interpolated the bands from 358 k-points that symmetry leaves distinct, and misses further points near the edges by about 1 meV. The crystal's lattice planes lie up to 10.9 Å apart, so each k-point near a band edge was put on a line of 12 across the zone, at right angles to those planes. As a check, the sums were repeated with lines of half as many, and with a Fourier series that is smoother from one line to the next, each time with other random shifts. That changes the given tables of Seebeck coefficients and conductivities by 4% or less, with a coefficient's size taken as at least 86 μV/K and at most 500. Any that it changes by over 5%, or doesn't give, is null, as is an axis's coefficient wherever its conductivity is. So is any mass or power factor that rests on one, or itself changes by over 10%, or whose best doping isn't settled.", "The highest power factor is sought among the dopings of 10¹⁷ to 10²¹ per cm³ that give the coefficient the carriers' own sign, and leave the Fermi level within 0.5 eV of the gap. At 600 and 900 K it is still rising at one of those limits."]}, "run_times": {"this_property": ["r²SCAN+SOC single point with band energies, 4 runs (22 atoms, 40 k-points): from 15 s (bands at 12 k-points) to 1.9 min (bands at 248 k-points) on 16 vCPUs, summing to 3.2 min.", "BoltzTraP2, band interpolation and Boltzmann transport, 3 runs (22 atoms, 20 bands): from 21 s (358 irreducible k-points) to 28 s (220 irreducible k-points) on 4 vCPUs (AMD EPYC), summing to 71 s.", "BoltzTraP2, band interpolation and search for valleys (22 atoms, 20 bands, 116 irreducible k-points): 3 s on 4 vCPUs (AMD EPYC).", "Together these used 56 vCPU-minutes."]}}